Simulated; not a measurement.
{"formula": "RbLiNpO3", "space_group": "Cmcm", "property": "magnetic ground state among collinear orders", "method": {"name": "r²SCAN", "program": "dft", "known_error": "On compounds of Ce, Yb and the actinides in our tests, it told rightly whether a magnet has a net moment or is an antiferromagnet in 29 of 41, and gave moments to 30 of 43 that have no magnetic order."}, "notes": ["The moments are spins alone, and a site's is that within a sphere whose radius is about 0.4 of its atom's shortest bond.", "A label such as O2 counts that element's sites, in the structure's order.", "The values with spin–orbit coupling rest on a further run, with no atom moved and the spins started along c. All the others leave it out. A small change in an actinide's spin doesn't show that the coupling matters little.", "A partly filled 5f shell has several states in r²SCAN, and a calculation can end in one that is up to 0.1 eV per atom above the lowest, with another gap and another ranking of the magnetic orders.", "The moments on neptunium are the spins alone, without the orbital moment, which opposes the spin and is usually as large or larger. The real moments on neptunium, and their order, may be quite different, or they may vanish.", "r²SCAN puts the filled 5f levels of neptunium too high and the empty ones too low, so the real gap may be much wider than r²SCAN's, as it was by 1.5 to 2 eV in our tests of three dioxides.", "With spin–orbit coupling a gap in r²SCAN is usually too narrow, so it needn't be nearer the real one than the gap without."], "caution": "Some of these results are doubtful; see the notes after them.", "structure": {"cell": {"a": 3.538, "b": 12.301, "c": 8.974}, "sites": [["Rb", "4c", 0, 0.2663, 0.25], ["Li", "4c", 0, 0.5444, 0.25], ["Np", "4a", 0, 0, 0], ["O", "4c", 0, 0.966, 0.25], ["O", "8f", 0, 0.3943, 0.5559]], "relaxed_in": "r²SCAN", "starting_structure": "a calculated one from the Alexandria database"}, "values": {"magnetic_order": "ferromagnetic", "kind_of_order_is_decided_in_this_method": false, "net_moment_μB_per_formula_unit": 3.0, "magnetisation_T": 0.36, "site_moments_μB": {"Np": 2.62, "O2": -0.04}, "with_spin_orbit": {"sizes_of_spin_moments_μB": {"Np": 2.49}, "net_spin_moment_μB_per_formula_unit": 2.87}, "without_it_on_the_same_k_points": {"sizes_of_spin_moments_μB": {"Np": 2.62}, "net_spin_moment_μB_per_formula_unit": 3.0}, "list_of_orders": [{"order": "parallel spins", "energy_meV_per_magnetic_atom": 0}, {"order": "spins opposed in none of the Np–Np pairs at 3.54 Å, none at 4.49 Å and all at 6.40 Å", "energy_meV_per_magnetic_atom": 0.1}, {"order": "spins opposed in none of the Np–Np pairs at 3.54 Å, half at 4.49 Å and none at 6.40 Å", "energy_meV_per_magnetic_atom": 1.3}, {"order": "spins opposed in none of the Np–Np pairs at 3.54 Å, half at 4.49 Å and all at 6.40 Å", "energy_meV_per_magnetic_atom": 1.4}, {"order": "spins opposed in none of the Np–Np pairs at 3.54 Å, all at 4.49 Å and none at 6.40 Å", "energy_meV_per_magnetic_atom": 2.6}]}, "ground_state": {"method": "r²SCAN", "program": "dft", "energy_above_hull_meV_per_atom": 0}, "notes_on_the_results": {"notes": ["By their coarse meshes of k-points, the list's energies can be several meV off.", "The magnetic order is undecided, since the lowest states are too close to rank with confidence. One of them has opposed spins and no net moment, and the values are for another. The pairs that O bridges at over 140° are Np–O–Np at 4.49 Å (159°).", "This is the lowest state found from 12 collinear starts. The list's distances and energies, per Np, are from rougher runs with fewer k-points, on the structure relaxed from parallel spins. With the full k-points, and relaxed only where that promised a gain, the best other state lies 0.1 meV per Np higher. In the rougher runs, an opposed order at +2.6 meV per Np has a gap in r²SCAN that is 0.18 eV wider than parallel spins'. The list leaves out further states, from +2.6 up."]}}